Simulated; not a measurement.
{"material": "amorphous SiO₂/largely crystalline HfO₂ with an oxide layer of 75% Sr and 25% Tc", "family": "dipole layers between amorphous silica and largely crystalline hafnia", "design": {"dopant": "Tc", "codopant": "Sr", "share": 75}, "added_cations_1e14_per_cm2": {"Sr": 5.44, "Tc": 1.81}, "method": "Learned potentials made this structure. NEP89 quenched the two films, and PET-MAD relaxed them, and then, with every mass set to 25 u, melted the middle of the stack at 5000 K, held it at 3200 K for 4.5 ps, cooled it to 1400 K in 9 ps and then to 100 K, and relaxed it. r²SCAN at 500 eV (PAW, Γ point, dipole correction) then relaxed it for up to 12 steps, towards 0.12 eV/Å. Atoms tagged 0 stayed where the potentials put them, and those tagged 2 moved as one body. The undoped stacks' and crystalline oxides' values were calculated beforehand in the DFT code, with the same PAW files. A threshold shift is the vacuum step of a blank, which is the same stack with a layer of HfO₂, less this stack's. In trials with Tc alone, no chain of bonds joined the silica to the hafnia in 8 of 11 cells. The shift of such a cell is that of two separate faces with the oxide between them, and not of a bonded gate stack.", "check_against_measurements": "This method missed its check: for six elements, differences between mean shifts were 0.32 V off, where 0.25 was allowed and predicting no change gives 0.44. That supports a large change's direction, and not its size. The other quantities are unchecked. Measured with Sr alone, in other stacks: the most negative of five caps of unknown dose (Kirsch et al., Applied Physics Letters, 2008), whose shifts were 0.25 to 0.6 V in size (Sivasubramani et al., VLSI Symposium 2007). No measured shift was compared for Tc.", "limits": "There is no silicon channel, gate metal or fixed charge, and the layer was put at the interface by hand. The potentials have no explicit long-range electrostatics. PET-MAD's energies favour large dipoles more than r²SCAN's do, so it probably exaggerates differences between layers. The slab's free faces can set its gap. The melt's height is fixed by an assumed volume for each oxide, which the added thickness mostly repeats.", "note": "This is one small glass. Its step scatters from glass to glass by 0.6 to 1.2 V, depending on the layer, so only the mean of many is a prediction. A state's shares are as the DFT code divides it among the atoms, and another division would give other shares.", "zero_of_the_shifts": "The blank only adds HfO₂ to HfO₂, which should shift nothing, yet its vacuum step lies 0.26 ± 0.05 V from that of the stack with no layer, for an unknown cause. So the zero of these shifts is unsure by about that much, and those from the blank were mostly more negative than the measured ones.", "threshold_shift_of_all_cells_V": {"mean": -0.883, "standard_error": 0.09, "cells": 110, "mean_from_the_stack_with_no_layer": -0.602}, "left_out_of_the_mean_because": "the gap was under 0.2 eV", "r2SCAN": {"vacuum_step_hafnia_less_silica_eV": -0.697, "slab_gap_eV": 0.036, "highest_filled_state_shares": {"O": 0.36, "Si": 0.0, "Hf": 0.04, "Tc": 0.6, "Sr": 0.0}, "lowest_empty_state_shares": {"O": 0.5, "Si": 0.0, "Hf": 0.01, "Tc": 0.48, "Sr": 0.01}, "threshold_shift_V": -0.896, "largest_force_left_eV_per_angstrom": 0.103, "dopants": {"Sr": {"effective_coordination_number": 5.57, "oxygen_bond_angstrom": 2.54, "share_of_its_oxygens_on_Si": 0.22, "share_of_its_oxygens_on_Hf": 0.67}, "Tc": {"effective_coordination_number": 4.15, "oxygen_bond_angstrom": 1.794, "share_of_its_oxygens_on_Si": 0.0, "share_of_its_oxygens_on_Hf": 0.56}}, "Si_O_Si_bridges": 46, "oxygens_on_one_Si": 4, "O_O_bonds": 1}, "structure_from_the_learned_potentials": {"cell_angstrom": [10.5, 10.5, 30.0], "elements": "O O O Si O O Si O O Si Si Si O O Si Si O Si O Si O Si Si Si O O Si O Si O O O Si Si O O Si O O Si O O Si O O O O O O O O O O Si O Si Si O O Si O O O O O O O O Si O O O O O O O Hf Hf Hf Hf Hf Hf O Hf O Hf O O O O Hf O Hf O O O Hf O O Hf O O O O O O Hf Hf O O O O Hf Hf O O O O O O O O O O Hf O O O O O Hf Hf Hf Hf O Hf O Hf O O O O O Hf O O O O O Tc O O Sr O Sr O Sr O O O Tc Sr Sr O Sr", "tags": "100100001000001110111101111100100010100001000010111100110001100001110101211222212111111212221122221122111111212121212111212221212211222212121221111111111111111111111", "positions_angstrom": [[0.58, 0.994, 15.694], [1.394, 6.51, 7.566], [8.62, 4.161, 5.308], [0.556, 6.488, 11.193], [8.257, 10.079, 8.848], [5.277, 7.773, 5.78], [3.845, 8.242, 6.348], [9.301, 0.424, 6.746], [5.073, 8.326, 10.284], [4.896, 7.31, 9.059], [1.675, 0.043, 8.934], [8.517, 4.153, 8.436], [9.757, 8.275, 7.48], [2.667, 0.768, 7.897], [8.482, 10.146, 10.444], [7.138, 2.386, 11.165], [5.834, 2.288, 12.148], [6.628, 7.547, 6.634], [4.296, 5.964, 9.781], [1.858, 0.602, 12.027], [4.198, 1.88, 10.104], [6.146, 6.55, 13.01], [4.367, 3.67, 6.351], [5.92, 9.011, 11.45], [8.068, 1.061, 11.118], [10.079, 5.22, 11.571], [8.465, 5.016, 11.354], [0.048, 7.522, 12.342], [2.022, 5.938, 6.183], [6.277, 7.185, 8.201], [9.964, 9.736, 10.976], [3.202, 4.806, 6.216], [3.911, 0.792, 6.886], [8.727, 9.536, 7.398], [6.553, 2.663, 9.663], [3.847, 7.892, 7.952], [0.043, 9.112, 12.387], [3.892, 2.138, 5.928], [4.679, 3.568, 7.94], [0.535, 7.675, 8.286], [0.061, 2.708, 6.477], [8.08, 3.512, 11.821], [7.195, 4.681, 5.979], [7.486, 8.92, 6.566], [1.434, 8.998, 8.53], [0.747, 5.16, 5.466], [6.461, 6.394, 14.562], [3.81, 9.864, 6.105], [0.131, 7.056, 9.736], [7.474, 9.057, 11.05], [6.023, 8.21, 12.862], [3.26, 1.323, 12.553], [7.202, 4.192, 7.516], [10.064, 4.243, 6.128], [7.458, 6.046, 12.106], [3.642, 5.525, 11.247], [5.148, 2.332, 8.869], [7.341, 6.294, 5.917], [0.371, 0.977, 8.733], [4.585, 1.403, 11.594], [2.104, 0.289, 10.463], [2.702, 7.331, 5.594], [9.688, 4.899, 7.579], [8.979, 2.593, 8.553], [5.714, 4.137, 5.501], [2.152, 6.304, 11.343], [3.314, 4.034, 11.631], [8.241, 5.017, 9.757], [9.943, 1.676, 7.601], [4.742, 6.044, 12.382], [5.21, 1.019, 7.882], [5.209, 10.417, 11.668], [9.92, 0.828, 24.692], [9.056, 7.743, 19.784], [1.09, 8.073, 19.246], [1.171, 3.222, 22.676], [2.923, 4.639, 23.157], [1.17, 1.976, 24.264], [8.176, 7.221, 24.267], [9.819, 1.076, 14.243], [6.422, 4.64, 23.156], [8.148, 1.037, 20.533], [2.871, 0.027, 20.904], [8.051, 6.218, 20.669], [8.105, 0.8, 15.086], [3.038, 9.094, 19.322], [2.538, 9.752, 17.489], [8.182, 8.47, 22.684], [6.454, 10.176, 21.026], [1.172, 5.749, 22.876], [9.923, 9.885, 23.17], [1.174, 8.471, 22.684], [0.916, 1.115, 20.692], [6.485, 2.169, 20.93], [9.926, 8.517, 24.646], [2.922, 8.519, 24.64], [8.172, 1.974, 24.262], [2.92, 3.272, 24.632], [2.942, 5.068, 21.1], [6.298, 3.652, 19.434], [9.921, 3.27, 24.637], [4.671, 0.501, 22.873], [7.806, 5.122, 19.04], [7.862, 2.322, 18.9], [3.007, 2.398, 16.867], [4.698, 5.207, 19.065], [4.623, 6.408, 20.614], [1.687, 1.038, 17.329], [4.674, 5.753, 22.869], [9.933, 3.335, 14.166], [6.419, 3.27, 24.628], [1.569, 5.226, 18.856], [2.92, 9.887, 23.166], [3.265, 3.757, 18.326], [2.927, 6.076, 24.685], [6.444, 7.453, 20.435], [8.174, 0.497, 22.878], [10.449, 3.516, 16.799], [2.942, 7.57, 20.784], [9.949, 10.134, 21.027], [2.921, 0.831, 24.688], [2.46, 5.102, 15.559], [1.17, 0.499, 22.879], [4.669, 3.227, 22.673], [6.421, 9.888, 23.165], [4.843, 10.417, 19.051], [6.423, 6.077, 24.684], [9.809, 2.185, 20.836], [8.178, 3.222, 22.676], [8.174, 5.75, 22.873], [6.328, 8.95, 19.064], [4.823, 1.061, 20.746], [4.67, 1.977, 24.258], [4.675, 7.223, 24.263], [9.922, 6.075, 24.689], [9.923, 4.637, 23.161], [9.982, 5.413, 21.003], [1.174, 7.222, 24.268], [6.723, 8.448, 17.222], [6.424, 8.519, 24.637], [4.293, 2.676, 19.747], [4.673, 8.475, 22.681], [6.419, 0.83, 24.686], [1.388, 6.246, 20.579], [8.166, 10.125, 18.986], [6.343, 5.002, 21.113], [0.466, 0.171, 18.894], [7.834, 4.002, 15.977], [0.701, 1.548, 12.632], [9.474, 4.273, 15.592], [3.376, 5.26, 16.709], [1.573, 9.617, 12.634], [7.723, 8.657, 15.016], [9.8, 8.732, 17.233], [6.768, 1.475, 16.926], [5.554, 3.42, 17.597], [9.931, 3.784, 19.121], [1.65, 2.304, 19.11], [4.504, 7.838, 18.876], [9.627, 9.637, 13.611], [9.886, 9.067, 18.889], [5.819, 5.898, 16.848], [2.271, 3.486, 13.64], [9.869, 5.958, 15.573], [1.519, 6.822, 16.94]]}, "structure_after_r2SCAN": {"cell_angstrom": [10.5, 10.5, 30.0], "elements": "O O O Si O O Si O O Si Si Si O O Si Si O Si O Si O Si Si Si O O Si O Si O O O Si Si O O Si O O Si O O Si O O O O O O O O O O Si O Si Si O O Si O O O O O O O O Si O O O O O O O Hf Hf Hf Hf Hf Hf O Hf O Hf O O O O Hf O Hf O O O Hf O O Hf O O O O O O Hf Hf O O O O Hf Hf O O O O O O O O O O Hf O O O O O Hf Hf Hf Hf O Hf O Hf O O O O O Hf O O O O O Tc O O Sr O Sr O Sr O O O Tc Sr Sr O Sr", "tags": "100100001000001110111101111100100010100001000010111100110001100001110101211222212111111212221122221122111111212121212111212221212211222212121221111111111111111111111", "positions_angstrom": [[-0.012, 1.358, 15.407], [1.394, 6.51, 7.566], [8.62, 4.161, 5.308], [0.532, 6.527, 11.189], [8.257, 10.079, 8.848], [5.277, 7.773, 5.78], [3.845, 8.242, 6.348], [9.301, 0.424, 6.746], [5.06, 8.376, 10.236], [4.896, 7.31, 9.059], [1.675, 0.043, 8.934], [8.517, 4.153, 8.436], [9.757, 8.275, 7.48], [2.667, 0.768, 7.897], [8.476, 10.177, 10.442], [7.107, 2.401, 11.166], [5.801, 2.325, 12.139], [6.628, 7.547, 6.634], [4.288, 5.971, 9.771], [1.816, 0.674, 11.988], [4.164, 1.939, 10.085], [6.093, 6.593, 12.912], [4.367, 3.67, 6.351], [5.861, 9.081, 11.416], [8.116, 1.112, 11.165], [10.017, 5.294, 11.569], [8.421, 5.074, 11.313], [0.09, 7.588, 12.338], [2.022, 5.938, 6.183], [6.277, 7.185, 8.201], [9.961, 9.742, 10.923], [3.202, 4.806, 6.216], [3.911, 0.792, 6.886], [8.727, 9.536, 7.398], [6.56, 2.621, 9.648], [3.847, 7.892, 7.952], [0.02, 9.18, 12.372], [3.892, 2.138, 5.928], [4.679, 3.568, 7.94], [0.535, 7.675, 8.286], [0.061, 2.708, 6.477], [8.013, 3.573, 11.781], [7.195, 4.681, 5.979], [7.486, 8.92, 6.566], [1.434, 8.998, 8.53], [0.747, 5.16, 5.466], [6.453, 6.405, 14.432], [3.81, 9.864, 6.105], [0.101, 7.071, 9.725], [7.426, 9.146, 11.062], [5.923, 8.251, 12.802], [3.209, 1.375, 12.548], [7.202, 4.192, 7.516], [10.064, 4.243, 6.128], [7.392, 6.129, 11.976], [3.599, 5.51, 11.227], [5.148, 2.332, 8.869], [7.341, 6.294, 5.917], [0.371, 0.977, 8.733], [4.524, 1.477, 11.586], [2.127, 0.273, 10.452], [2.702, 7.331, 5.594], [9.688, 4.899, 7.579], [8.979, 2.593, 8.553], [5.714, 4.137, 5.501], [2.118, 6.293, 11.292], [3.292, 4.022, 11.63], [8.222, 5.042, 9.721], [9.943, 1.676, 7.601], [4.687, 6.068, 12.335], [5.21, 1.019, 7.882], [5.142, 10.481, 11.622], [9.349, 1.085, 24.16], [8.449, 7.994, 19.287], [0.525, 8.318, 18.811], [0.6, 3.478, 22.144], [2.352, 4.896, 22.626], [0.6, 2.233, 23.732], [7.606, 7.478, 23.735], [9.436, 1.298, 13.802], [5.852, 4.897, 22.625], [7.597, 1.301, 19.994], [2.3, 0.292, 20.394], [7.487, 6.464, 20.148], [7.682, 1.002, 14.486], [2.488, 9.309, 18.861], [2.006, 9.936, 17.002], [7.611, 8.727, 22.153], [5.896, 10.434, 20.513], [0.601, 6.006, 22.345], [9.352, 10.142, 22.638], [0.603, 8.727, 22.152], [0.36, 1.4, 20.155], [5.924, 2.417, 20.393], [9.356, 8.774, 24.115], [2.351, 8.776, 24.108], [7.601, 2.231, 23.73], [2.349, 3.528, 24.1], [2.364, 5.296, 20.575], [5.731, 3.887, 18.891], [9.35, 3.527, 24.106], [4.1, 0.757, 22.341], [7.221, 5.399, 18.508], [7.317, 2.57, 18.366], [2.47, 2.702, 16.283], [4.121, 5.422, 18.567], [4.051, 6.631, 20.114], [1.229, 1.267, 16.906], [4.103, 6.01, 22.337], [9.672, 3.565, 13.803], [5.849, 3.527, 24.096], [1.034, 5.541, 18.345], [2.349, 10.144, 22.634], [2.679, 4.053, 17.81], [2.356, 6.333, 24.154], [5.861, 7.686, 19.972], [7.603, 0.754, 22.346], [10.425, 4.183, 16.317], [2.391, 7.808, 20.322], [9.395, 10.397, 20.478], [2.351, 1.087, 24.156], [2.048, 5.576, 14.999], [0.599, 0.755, 22.347], [4.098, 3.484, 22.142], [5.851, 10.145, 22.634], [4.262, 10.62, 18.575], [5.853, 6.334, 24.153], [9.251, 2.464, 20.275], [7.607, 3.478, 22.144], [7.604, 6.007, 22.342], [5.782, 9.191, 18.616], [4.26, 1.316, 20.215], [4.1, 2.233, 23.726], [4.104, 7.48, 23.732], [9.352, 6.332, 24.158], [9.353, 4.893, 22.63], [9.414, 5.624, 20.466], [0.603, 7.479, 23.736], [6.229, 8.623, 16.816], [5.854, 8.776, 24.106], [3.757, 2.897, 19.151], [4.102, 8.732, 22.15], [5.849, 1.087, 24.154], [0.81, 6.504, 20.065], [7.588, 10.379, 18.486], [5.774, 5.225, 20.586], [-0.058, 0.516, 18.371], [7.735, 4.142, 15.752], [0.618, 1.636, 12.441], [9.257, 4.621, 15.144], [2.864, 5.586, 16.23], [1.53, 9.718, 12.662], [7.585, 8.764, 14.85], [9.413, 9.082, 16.74], [6.348, 1.864, 16.272], [5.07, 3.713, 17.017], [9.339, 4.045, 18.521], [1.149, 2.627, 18.588], [3.944, 8.049, 18.391], [9.54, 9.75, 13.508], [9.334, 9.337, 18.422], [5.293, 6.244, 16.514], [2.128, 3.532, 13.709], [9.398, 6.34, 14.972], [1.053, 7.223, 16.407]]}, "run_times": ["melt and quench of 2 cells with the learned potential PET-MAD, 64 runs (165 atoms): 2,570 to 5,866 s each on 4 vCPUs (AMD EPYC, Intel Xeon).", "r²SCAN relaxation, 127 runs (165 atoms): 171 to 1,228 s each on 16 vCPUs (AMD EPYC, Intel Xeon).", "HSE06 single point, 4 runs (165 atoms): 699 to 2,235 s each on 16 vCPUs (AMD EPYC, Intel Xeon)."]}